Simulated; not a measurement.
{"formula": "Ge3N4", "space_group": "P31c", "property": "piezoelectric response", "method": {"name": "r²SCAN, from the Berry phases and stresses of strained cells, the Born charges and the vibrations at Γ, at 0 K", "program": "dft", "known_error": "In our tests of r²SCAN on three crystals like wurtzite, d₃₃ was 2 to 20% from the measured one, and a soft crystal's coefficients, or those whose electrons' and atoms' parts largely cancel, can be much further off."}, "notes": ["The coefficients are the independent ones of one domain, in Voigt's notation, with x along a and y in the plane of a and b. e is for a held strain, and d for a free crystal.", "The remaining notes are on the crystal's structure and ground state.", "The gap in r²SCAN is typically 20 to 30% too narrow, by our tests."], "structure": {"cell": {"a": 8.215, "c": 5.939}, "sites": [["Ge", "6c", 0.0823, 0.5115, 0], ["Ge", "6c", 0.0859, 0.8326, 0.2963], ["N", "2a", 0, 0, 0.2971], ["N", "2b", "1/3", "2/3", 0.9391], ["N", "6c", 0.0032, 0.6835, 0.0427], ["N", "6c", 0.0447, 0.3885, 0.2722]], "relaxed_in": "r²SCAN", "starting_structure": "a calculated one from the Materials Project"}, "values": {"largest_longitudinal_e_C_per_m2": 0.16, "largest_longitudinal_d_pC_per_N": 0.5, "largest_shear_d_pC_per_N": 0.8, "size_of_hydrostatic_d_pC_per_N": 0.3, "largest_longitudinal_g_mV_m_per_N": 6.3, "largest_thickness_coupling_k2_percent": 0.1, "largest_shear_thickness_coupling_k2_percent": 0.1, "largest_clamped_film_e31f_C_per_m2": 0.1, "largest_harvesting_figure_GPa": 0.1, "e_C_per_m2": {"e11": -0.05, "e15": -0.04, "e31": 0.02, "e33": 0.16}, "d_pC_per_N": {"d11": -0.3, "d15": -0.5, "d31": -0.1, "d33": 0.5}, "elastic_constants_GPa": {"C11": 322, "C12": 124, "C13": 109, "C33": 347, "C44": 92.8, "C15": -11.9}}, "ground_state": {"method": "r²SCAN", "program": "dft", "energy_above_hull_meV_per_atom": 0, "magnetic_order": "none"}, "notes_on_the_results": {"notes": ["The longitudinal e is largest in size along c, at +0.16 C/m². Of that, −0.05 comes from the electrons with the atoms held, and +0.21 from the atoms' shifts, to which the vibration at 733 cm⁻¹ (87% N and 13% Ge, by kinetic energy) gives +0.55.", "A plate's most nearly longitudinal thickness vibration has a coupling k² of up to 0.1%, with the plate's normal along c. Along it, the static permittivity with the cell held is 9.0, and the stiffness against stretching is 347 GPa. A shear thickness vibration's k² is up to 0.1%, with the normal along the lattice's [1 −1 0].", "In a film that its substrate holds in the plane, the transverse coefficient e₃₁,f, which is the charge on its faces for a stretch in the plane, is up to 0.10 C/m² in size, with the film's normal along (x, y, z) = (−0.07, 0.86, 0.50). The harvesting figure e₃₁,f²/ε is up to 0.1 GPa, with the normal along (x, y, z) = (−0.07, 0.86, 0.50), where the film's relative permittivity is 9.2.", "In size, the largest longitudinal d is 0.5 pC/N, along c. The largest voltage coefficient g of a plate with electrodes on its faces, which is d over the free crystal's permittivity, both along its normal, is 6.3 mV m/N, along c. The largest shear coefficient of any cut is 0.8 pC/N in size, with the field along the lattice's [1 −1 0], and the shear in a plane that contains the field. The hydrostatic coefficient, which is the polarisation that an equal pressure on all sides gives, is 0.3 pC/N in size. For a field along the polar axis, in whichever sense gives the larger result, the least of the three principal strain coefficients is −0.1 pC/N. That is no further from zero than its error of 0.8 pC/N, so its sign isn't settled."]}, "run_times": {"this_property": ["r²SCAN DFPT Γ-point phonons, permittivity and Born charges with their ground state (28 atoms, 80 k-points, 96-point k-mesh for the field's response in a reduced basis): 41 min on 16 vCPUs (AMD EPYC).", "r²SCAN single point with Berry-phase polarisation, 5 runs (28 atoms, 45 k-points): 84 s to 1.9 min each on 4 vCPUs (AMD EPYC), summing to 8.8 min.", "Together these used 11 vCPU-hours."]}}